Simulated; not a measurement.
{"layers_of": "EtCp", "formula": "C7H9", "series": "Only the coverage changes.", "abbreviations": {"EtCp": "ethylcyclopentadienyl, C7H9"}, "face": "RuAl(100)", "about": "Part of a network of reactions for the thermal atomic layer deposition of RuAl on itself. The slab was cut from the crystal at rev-vdW-DF2's lattice (a = 2.993 Å), and is 8.8 Å thick, with its lowest 57% of atoms held and Al outermost. In rev-vdW-DF2 it had the lowest surface energy of 8 endings of 5 low-index faces that aren't polar, each in its smallest cell, at chemical potentials midway between those of the film's equilibria with its two neighbouring solids. In rev-vdW-DF2's tests of this slab with Cl, CO and an adatom, a finer k-mesh than the energies' moved an energy of adsorption by up to 0.02 eV (0.9%), a wider cell (where the site was the same) by 0.02 eV (0.9%), and more held layers by 0.02 eV (1.2%), where the percentages are of those energies' mean size.", "method": "Plane-wave PAW DFT in our DFT code. rev-vdW-DF2 made the structures and vibrations, from starts that learned potentials proposed, and r²SCAN+rVV10, optB88-vdW and RPBE are single points on those structures. optB88-vdW is close kin to rev-vdW-DF2, so their agreement shows little. RPBE has no dispersion, so it binds large fragments too weakly, to the slab and to each other. A star marks what is adsorbed. Energies are electronic, with no zero-point energy unless they say so. PET-MAD ran with D3 dispersion. The slab is Al72Ru54, with its lowest 72 atoms held, in a cell of 1.61 nm² by 30 Å, with a dipole correction. Its k-mesh is 2×2 shifted for structures and 3×3 for energies, which are extrapolated from a Gaussian smearing of 0.2 eV. Each energy had a search for lower electronic states. rev-vdW-DF2's also tested for a magnet, and the other methods have spin only where it found one. Each layer is the lowest that was found with every copy whole and touching the slab, and with no atom of the slab over about 1.8 Å from its site. It has to repeat with the cell, so an order that doesn't fit is missed. Copies may not come within bonding distance, of about 1.25 single bonds, except by metal, Si or B atoms, or as bare P. Nothing here tests a layer against breaking up, or against a compound of the film. The cell holds only a few copies, and some counts can't pack evenly in it. So where the binding jumps, and by how much, depends on the cell as well as on the ligand. ", "known_errors": ["Against 9 binding energies of H, O and small molecules on Ru, Rh and Ir, derived from measurements, the mean absolute error was 0.33 eV (29% of the mean size) in rev-vdW-DF2, 0.49 (43%) in r²SCAN+rVV10, 0.33 (29%) in optB88-vdW and 0.29 (25%) in RPBE. In rev-vdW-DF2, all of them were too strong. RPBE's error is mostly that of NH₃ and two alkanes, which it binds too weakly or not at all. In rev-vdW-DF2, 7 differences between them of over 0.2 eV (0.61 on average) were 25% off, and 100% had the right sign. So rev-vdW-DF2 missed our pass mark (0.2 eV and 25%, with differences under 50% off and 85% right in sign). Trends between faces are barely tested. No measured case had a halogen, a precursor or a large ligand, or was on Mo or a compound.", "Against the 7 densest layers seen in vacuum on Ru and Rh, the mean absolute error was 0.10 of a layer (17% of the mean size) in rev-vdW-DF2, 0.14 (23%) in r²SCAN+rVV10, 0.10 (17%) in optB88-vdW and 0.08 (14%) in RPBE. Ours end where one more molecule binds by under 30 kT, partly at assumed temperatures, and Cl's and Br's were 56% and 31% too dense in rev-vdW-DF2, though slow sticking may limit the measured ones. Against 2 measured falls of binding with coverage on Ru, the mean absolute error was 0.18 eV (41% of the mean size) in rev-vdW-DF2, 0.15 (34%) in r²SCAN+rVV10, 0.18 (40%) in optB88-vdW and 0.07 (16%) in RPBE. So rev-vdW-DF2 met our pass mark (20% in the layers, and 0.2 eV and 50% in the falls). No measured case was of a large ligand, or on Mo or a compound.", "For 42 random fragments and faces, a search twice as long from another seed differed by 0.010 eV a copy on average over 216 counts (4% of their mean change with coverage), and 0.24 at worst, where no atom of the slab had moved by over 0.8 Å. Where one had, it was 0.037 eV a copy on average over 69 counts (11% of their mean change with coverage), and 0.23 at worst.", "In 54 random cases with no spin in the narrower cells, VASP's r²SCAN+rVV10 gave the changes in a copy's mean energy with coverage within 0.011 eV of this program's on average (2.4% of their mean size), and 0.05 eV at worst."], "search": "At each count the learned potential PET-MAD began 80 to 96 relaxations, of ordered and random arrangements and of changes to the lowest. Another learned potential also ranked the lowest, with short anneals. DFT relaxed up to 5 of each count, and a lower one may exist.", "reaction": "7 CH4(g) → (EtCp)* + 9.5 H2(g)", "how_to_read": "A further copy's energy is the mean for those added since the row before. Structures have z from the clean slab's highest atom, and leave out H. Distances between copies leave out H.", "clean_face_in_rev-vdW-DF2": {"sides_Å": [[12.7, 0.0], [0.0, 12.7]], "repeats_of_its_smallest_cell": 18, "work_function_eV": 3.39, "highest_atoms_Å": "Ru 10.58 8.46 -1.25; Ru 6.35 8.46 -1.25; Ru 8.46 6.35 -1.25; Ru 10.58 4.23 -1.25; Ru 2.12 8.46 -1.25; Ru 4.23 6.35 -1.25; Ru 6.35 4.23 -1.25; Ru 8.46 2.12 -1.25; Ru 10.58 0.00 -1.25; Ru 0.00 6.35 -1.24; Ru 2.12 4.23 -1.25; Ru 4.23 2.12 -1.25; Ru 6.35 0.00 -1.25; Ru 8.46 10.58 -1.25; Ru 0.00 2.12 -1.24; Ru 2.12 0.00 -1.25; Ru 4.23 10.58 -1.25; Ru 0.00 10.58 -1.24; Al 10.58 10.58 0.00; Al 6.35 10.58 0.00; Al 8.47 8.46 0.00; Al 10.58 6.35 0.00; Al 2.12 10.58 0.00; Al 4.23 8.46 0.00; Al 6.35 6.35 0.00; Al 8.46 4.23 0.00; Al 10.58 2.12 0.00; Al 0.00 8.46 0.00; Al 2.12 6.35 0.00; Al 4.23 4.23 0.00; Al 6.35 2.12 0.00; Al 8.46 0.00 0.00; Al 0.00 4.23 0.00; Al 2.12 2.12 0.00; Al 4.23 0.00 0.00; Al 0.00 0.00 0.00"}, "layers": [{"copies": 1, "per_nm²": 0.6, "each_further_copy_eV": {"rev-vdW-DF2": 5.77, "r²SCAN+rVV10": 6.75, "optB88-vdW": 5.67, "RPBE": 7.63, "range": "1.96 eV, 30% of their mean size (1.08 eV without RPBE)", "signs": "agree"}, "in_rev-vdW-DF2": {"copies_by_their_bonds": {"C to 1 Al": 1}, "bonds_to_the_slab_Å": {"C–Al": "2.25"}, "mean_bader_charge_e": -0.82, "work_function_eV": 3.39, "largest_move_of_a_slab_atom_Å": 0.17, "structure_Å": "C 7.30 5.68 3.55; C 8.76 6.00 3.23; C 9.60 4.81 2.84; C 9.15 3.52 2.50; C 10.30 2.65 2.34; C 11.45 3.46 2.64; C 11.02 4.77 2.88"}}, {"copies": 2, "per_nm²": 1.2, "each_further_copy_eV": {"rev-vdW-DF2": 5.7, "r²SCAN+rVV10": 6.69, "optB88-vdW": 5.59, "RPBE": 7.65, "range": "2.06 eV, 32% of their mean size (1.10 eV without RPBE)", "signs": "agree"}, "mean_of_all_copies_eV": {"rev-vdW-DF2": 5.74, "r²SCAN+rVV10": 6.72, "optB88-vdW": 5.63, "RPBE": 7.64}, "in_rev-vdW-DF2": {"copies_by_their_bonds": {"C to 1 Al (×2)": 2}, "bonds_to_the_slab_Å": {"C–Al": "2.33 to 2.48"}, "to_the_nearest_other_copy_Å": "4.26", "mean_bader_charge_e": -0.82, "work_function_eV": 3.37, "largest_move_of_a_slab_atom_Å": 0.17, "structure_Å": "C 10.10 4.68 4.44; C 10.30 4.52 2.92; C 11.35 3.50 2.60; C 11.14 2.09 2.55; C 12.43 1.47 2.63; C 13.41 2.46 2.62; C 12.75 3.74 2.53; C 5.21 3.04 3.56; C 6.05 4.25 3.17; C 5.27 5.47 2.79; C 5.86 6.73 2.42; C 4.79 7.71 2.41; C 3.59 7.03 2.69; C 3.88 5.66 2.87"}}, {"copies": 3, "per_nm²": 1.9, "each_further_copy_eV": {"rev-vdW-DF2": 5.67, "r²SCAN+rVV10": 6.65, "optB88-vdW": 5.51, "RPBE": 7.79, "range": "2.28 eV, 36% of their mean size (1.14 eV without RPBE)", "signs": "agree"}, "mean_of_all_copies_eV": {"rev-vdW-DF2": 5.71, "r²SCAN+rVV10": 6.7, "optB88-vdW": 5.59, "RPBE": 7.69}, "in_rev-vdW-DF2": {"copies_by_their_bonds": {"C to 1 Al (×2)": 2, "C to 1 Al": 1}, "bonds_to_the_slab_Å": {"C–Al": "2.31 to 2.51"}, "to_the_nearest_other_copy_Å": "3.78 to 3.92", "mean_bader_charge_e": -0.81, "work_function_eV": 3.41, "largest_move_of_a_slab_atom_Å": 0.18, "structure_Å": "C 10.18 4.46 4.63; C 10.27 4.00 3.16; C 9.14 3.10 2.78; C 7.81 3.50 2.50; C 6.98 2.32 2.38; C 7.85 1.20 2.61; C 9.15 1.67 2.81; C 7.37 9.15 3.58; C 8.52 10.08 3.19; C 9.80 9.39 2.82; C 11.00 10.06 2.43; C 12.06 9.06 2.40; C 11.47 7.82 2.71; C 10.08 8.02 2.91; C 1.50 4.02 4.46; C 1.75 4.11 2.95; C 2.80 5.11 2.61; C 2.60 6.52 2.52; C 3.90 7.15 2.60; C 4.86 6.14 2.64; C 4.20 4.87 2.58"}}, {"copies": 4, "per_nm²": 2.5, "each_further_copy_eV": {"rev-vdW-DF2": 5.67, "r²SCAN+rVV10": 6.65, "optB88-vdW": 5.46, "RPBE": 7.71, "range": "2.25 eV, 35% of their mean size (1.19 eV without RPBE)", "signs": "agree"}, "mean_of_all_copies_eV": {"rev-vdW-DF2": 5.7, "r²SCAN+rVV10": 6.69, "optB88-vdW": 5.56, "RPBE": 7.7}, "in_rev-vdW-DF2": {"copies_by_their_bonds": {"C to 1 Al": 4}, "bonds_to_the_slab_Å": {"C–Al": "2.25"}, "to_the_nearest_other_copy_Å": "3.73 to 3.74", "mean_bader_charge_e": -0.79, "work_function_eV": 3.54, "largest_move_of_a_slab_atom_Å": 0.18, "structure_Å": "C 7.11 2.35 4.63; C 7.55 1.76 3.28; C 6.77 0.53 2.90; C 7.29 -0.75 2.67; C 6.21 -1.67 2.38; C 5.00 -0.89 2.52; C 5.34 0.43 2.79; C 0.76 -0.24 4.62; C 1.20 0.36 3.28; C 0.42 1.58 2.89; C 0.94 2.86 2.67; C -0.14 3.78 2.38; C -1.35 3.00 2.51; C -1.00 1.68 2.79; C 10.18 6.08 4.62; C 9.76 6.59 3.23; C 10.38 7.90 2.87; C 11.79 8.15 2.75; C 11.99 9.52 2.51; C 10.70 10.15 2.39; C 9.73 9.12 2.68; C 3.83 8.73 4.62; C 3.40 8.22 3.24; C 4.03 6.91 2.87; C 5.44 6.66 2.75; C 5.64 5.30 2.51; C 4.35 4.66 2.39; C 3.38 5.69 2.68"}}, {"copies": 5, "per_nm²": 3.1, "each_further_copy_eV": {"rev-vdW-DF2": 6.91, "r²SCAN+rVV10": 7.79, "optB88-vdW": 6.67, "RPBE": 9.57, "range": "2.90 eV, 37% of their mean size (1.12 eV without RPBE)", "signs": "agree"}, "mean_of_all_copies_eV": {"rev-vdW-DF2": 5.95, "r²SCAN+rVV10": 6.91, "optB88-vdW": 5.78, "RPBE": 8.07}, "in_rev-vdW-DF2": {"copies_by_their_bonds": {"C to 1 Al": 3, "C to 1 Al (×2)": 2}, "bonds_to_the_slab_Å": {"C–Al": "2.11 to 2.55"}, "to_the_nearest_other_copy_Å": "3.24 to 3.54", "mean_bader_charge_e": -0.78, "work_function_eV": 3.73, "largest_move_of_a_slab_atom_Å": 0.26, "structure_Å": "C 4.18 1.66 4.63; C 4.25 1.08 3.20; C 5.65 0.74 2.79; C 6.64 1.71 2.41; C 7.91 1.01 2.39; C 7.67 -0.34 2.64; C 6.27 -0.51 2.87; C 10.51 0.50 4.72; C 11.21 0.22 3.38; C 11.93 1.43 2.86; C 13.35 1.60 2.88; C 13.64 2.94 2.60; C 12.43 3.63 2.30; C 11.36 2.66 2.47; C -1.18 9.52 5.47; C -0.09 8.61 4.89; C 0.87 9.35 4.00; C 2.28 9.52 4.26; C 2.82 10.34 3.30; C 1.79 10.71 2.34; C 0.57 10.06 2.85; C 7.11 8.64 5.16; C 7.90 8.99 3.90; C 8.79 7.89 3.39; C 9.90 8.06 2.57; C 10.56 6.77 2.34; C 9.78 5.83 3.13; C 8.71 6.49 3.71; C 1.91 5.70 4.48; C 2.14 6.18 3.04; C 3.58 6.13 2.65; C 4.37 4.94 2.48; C 5.74 5.36 2.40; C 5.78 6.76 2.38; C 4.43 7.24 2.53"}}, {"copies": 7, "per_nm²": 4.3, "each_further_copy_eV": {"rev-vdW-DF2": 7.65, "r²SCAN+rVV10": 8.65, "optB88-vdW": 7.42, "RPBE": 9.95, "range": "2.53 eV, 30% of their mean size (1.23 eV without RPBE)", "signs": "agree"}, "mean_of_all_copies_eV": {"rev-vdW-DF2": 6.43, "r²SCAN+rVV10": 7.4, "optB88-vdW": 6.25, "RPBE": 8.61}, "in_rev-vdW-DF2": {"copies_by_their_bonds": {"C to 1 Al": 5, "C to 1 Al (×2)": 1, "C to 1 Al (×3)": 1}, "bonds_to_the_slab_Å": {"C–Al": "2.07 to 2.50"}, "to_the_nearest_other_copy_Å": "3.01 to 3.35", "mean_bader_charge_e": -0.76, "work_function_eV": 4.06, "largest_move_of_a_slab_atom_Å": 0.3, "structure_Å": "C 0.47 4.09 7.04; C 1.22 3.65 5.78; C 0.56 4.10 4.50; C -0.03 5.41 4.29; C -0.57 5.45 3.03; C -0.33 4.18 2.35; C 0.39 3.37 3.35; C 13.36 9.04 5.01; C 12.93 8.90 3.54; C 13.14 10.20 2.83; C 12.21 11.23 2.76; C 12.89 12.44 2.33; C 14.27 12.12 2.23; C 14.42 10.73 2.42; C 8.75 10.25 6.51; C 9.56 10.26 5.21; C 8.79 9.68 4.06; C 7.45 10.05 3.69; C 7.04 9.26 2.63; C 8.13 8.36 2.25; C 9.19 8.66 3.21; C 3.68 12.91 6.90; C 3.14 12.17 5.66; C 3.72 12.70 4.39; C 4.47 12.03 3.44; C 4.77 12.92 2.32; C 4.20 14.20 2.73; C 3.54 14.05 3.92; C 9.87 1.33 6.72; C 8.76 1.77 5.75; C 8.98 1.26 4.36; C 8.15 0.45 3.61; C 8.79 0.10 2.34; C 10.08 0.81 2.42; C 10.17 1.50 3.61; C 4.49 8.29 4.71; C 3.82 8.27 3.33; C 3.90 6.92 2.68; C 2.75 6.11 2.41; C 3.23 4.76 2.26; C 4.63 4.80 2.25; C 5.05 6.15 2.50; C 5.07 4.88 5.73; C 6.01 3.77 5.27; C 7.01 4.14 4.21; C 7.33 3.42 3.08; C 8.45 4.05 2.36; C 8.77 5.22 3.20; C 7.91 5.28 4.26"}}, {"copies": 9, "per_nm²": 5.6, "each_further_copy_eV": {"rev-vdW-DF2": 8.27, "r²SCAN+rVV10": 9.23, "optB88-vdW": 8.02, "RPBE": 11.26, "range": "3.24 eV, 35% of their mean size (1.21 eV without RPBE)", "signs": "agree"}, "mean_of_all_copies_eV": {"rev-vdW-DF2": 6.84, "r²SCAN+rVV10": 7.81, "optB88-vdW": 6.64, "RPBE": 9.2}, "in_rev-vdW-DF2": {"copies_by_their_bonds": {"C to 1 Al": 5, "C to 1 Al (×2)": 4}, "bonds_to_the_slab_Å": {"C–Al": "2.08 to 2.26"}, "to_the_nearest_other_copy_Å": "2.89 to 3.07", "mean_bader_charge_e": -0.77, "work_function_eV": 3.86, "largest_move_of_a_slab_atom_Å": 0.31, "structure_Å": "C 10.89 4.14 6.49; C 10.01 4.28 5.24; C 10.75 4.61 3.98; C 10.56 5.79 3.26; C 11.45 5.87 2.16; C 12.24 4.63 2.21; C 11.77 3.89 3.33; C 6.61 4.27 6.52; C 5.70 4.30 5.28; C 6.42 4.63 4.01; C 6.22 5.82 3.29; C 7.10 5.88 2.17; C 7.90 4.65 2.22; C 7.44 3.91 3.34; C 0.99 8.91 7.12; C 0.92 7.98 5.91; C 0.77 8.65 4.57; C 1.67 9.60 3.99; C 1.24 9.93 2.73; C 0.05 9.12 2.39; C -0.20 8.38 3.63; C 0.26 0.46 6.89; C 0.65 -0.53 5.78; C 0.59 0.07 4.41; C 1.37 1.21 3.97; C 1.01 1.53 2.69; C 0.00 0.57 2.21; C -0.21 -0.31 3.36; C 4.40 0.34 6.95; C 4.75 -0.64 5.82; C 4.67 -0.01 4.46; C 5.48 1.11 4.03; C 5.12 1.46 2.76; C 4.09 0.54 2.27; C 3.84 -0.34 3.42; C 4.72 7.99 6.48; C 5.91 8.40 5.62; C 5.54 8.94 4.27; C 6.23 9.94 3.57; C 5.61 10.22 2.32; C 4.45 9.29 2.25; C 4.45 8.57 3.48; C 9.67 9.14 7.10; C 9.66 8.16 5.93; C 9.40 8.75 4.58; C 10.00 9.93 4.01; C 9.55 10.09 2.72; C 8.68 8.96 2.36; C 8.60 8.20 3.60; C 8.59 0.75 6.84; C 9.06 -0.25 5.77; C 9.05 0.31 4.38; C 9.97 1.29 3.88; C 9.60 1.66 2.61; C 8.44 0.85 2.20; C 8.14 0.06 3.38; C 2.37 4.19 6.51; C 1.50 4.37 5.26; C 2.25 4.73 4.01; C 3.20 3.95 3.32; C 3.70 4.67 2.21; C 2.99 5.95 2.19; C 2.13 5.94 3.32"}}], "denser_layers": "With 10 copies PET-MAD's relaxations left no such layer: two copies came within bonding distance (32 starts). DFT didn't try that count. So the last row is where the search ended, and a real layer may saturate before or after it.", "whether_the_methods_agree_on_further_copies": {"margin_eV": 0.05, "on_each_member's_sign": {"agree": 7, "disagree": 0}, "on_each_pair's_order": {"agree": 15, "disagree": 4, "too_close_to_tell": 2}}, "run_times": ["a search with the learned potential PET-MAD, with no result as it ran out of memory: 6,831 s on 16 vCPUs (AMD EPYC).", "a search for a fragment's layers with the learned potential PET-MAD (302 atoms): 8,225 s on 32 vCPUs (AMD EPYC).", "anneals by molecular dynamics, and relaxations with a learned potential, and not DFT, 7 runs (142 to 270 atoms): 110 to 153 s each on one shared H100.", "relaxations with a learned potential, and not DFT, 7 runs (142 to 270 atoms): 2 to 5 s each on one shared H100.", "rev-vdW-DF2 relaxation of a slab in our DFT code, 31 runs (126 to 270 atoms): 84 to 1,802 s each on 16 vCPUs (AMD EPYC).", "rev-vdW-DF2 single point on a slab in our DFT code, with a search for lower electronic states, 6 runs (126 to 190 atoms): 59 to 556 s each on 16 vCPUs (AMD EPYC).", "r²SCAN+rVV10 single point on a slab in our DFT code, with a search for lower electronic states, 5 runs (126 to 190 atoms): 273 to 393 s each on 16 vCPUs (AMD EPYC).", "optB88-vdW single point on a slab in our DFT code, with a search for lower electronic states, 5 runs (126 to 190 atoms): 100 to 164 s each on 16 vCPUs (AMD EPYC).", "RPBE single point on a slab in our DFT code, with a search for lower electronic states, 5 runs (126 to 190 atoms): 68 to 113 s each on 16 vCPUs (AMD EPYC).", "rev-vdW-DF2 single point on a slab in our DFT code, with a search for lower electronic states, 3 runs (206 to 270 atoms): 212 to 276 s each on 32 vCPUs (AMD EPYC).", "r²SCAN+rVV10 single point on a slab in our DFT code, with a search for lower electronic states, 3 runs (206 to 270 atoms): 236 to 246 s each on 32 vCPUs (AMD EPYC).", "optB88-vdW single point on a slab in our DFT code, with a search for lower electronic states, 3 runs (206 to 270 atoms): 77 to 97 s each on 32 vCPUs (AMD EPYC).", "RPBE single point on a slab in our DFT code, with a search for lower electronic states, 3 runs (206 to 270 atoms): 63 to 79 s each on 32 vCPUs (AMD EPYC)."]}